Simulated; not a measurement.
{"formula": "SrAl2Si2O8", "space_group": "C2/c", "property": "elastic stiffness", "method": {"name": "r²SCAN, from the stresses under strains of about 1% with the atoms relaxed, at 0 K", "program": "dft", "known_error": "In our tests of r²SCAN on semiconductors and insulators without moments, the bulk modulus was typically 6% from the measured one (167 crystals), and the shear modulus 4%, mostly too high (57)."}, "notes": ["The constants are the independent ones, in Voigt's notation, with x along a and y in the plane of a and b.", "The first three moduli are a polycrystal's, as Hill's means of Reuss's and Voigt's bounds, and they give the sound speeds and the Debye temperature. The hydrostatic bulk modulus is a single crystal's, in the limit of zero pressure. The minimum conductivity is Cahill's estimate of what vibrations alone would carry in the same solid fully disordered, at high temperature, and isn't the crystal's.", "An elastically stable crystal can still have unstable vibrations.", "The remaining notes are on the crystal's structure and ground state.", "A real form can lie above another if it is made at high pressure or temperature. DFT can also misrank two forms, as r²SCAN puts rutile above anatase, and hcp Co above bcc.", "The gap in r²SCAN is typically 20 to 30% too narrow, by our tests."], "caution": "Some of these results are doubtful; see the notes after them.", "structure": {"cell": {"a": 13.088, "b": 13, "c": 8.405, "beta": 99.95}, "sites": [["Sr", "8f", 0.1847, 0.2473, 0.202], ["Al", "8f", 0.0799, 0.3704, 0.5231], ["Al", "8f", 0.1332, 0.0728, 0.8863], ["Si", "8f", 0.0786, 0.1371, 0.5126], ["Si", "8f", 0.1416, 0.4237, 0.8992], ["O", "8f", 0.0461, 0.1319, 0.9948], ["O", "8f", 0.0545, 0.3742, 0.9923], ["O", "8f", 0.1078, 0.25, 0.4473], ["O", "8f", 0.1196, 0.0593, 0.3876], ["O", "8f", 0.1318, 0.4532, 0.3952], ["O", "8f", 0.1386, 0.1242, 0.6969], ["O", "8f", 0.1437, 0.3754, 0.7224], ["O", "8f", 0.2498, 0.3785, 0.0042]], "relaxed_in": "r²SCAN", "starting_structure": "a calculated one from the Materials Project"}, "values": {"bulk_modulus_GPa": 91.5, "shear_modulus_GPa": 31.6, "young_modulus_GPa": 85.1, "poisson_ratio": 0.34, "elastically_stable": true, "elastic_constants_GPa": {"C11": 161, "C12": 41.6, "C13": 71.0, "C22": 196, "C23": 53.4, "C33": 136, "C44": 23.4, "C55": 47.0, "C66": 13.8, "C15": 15.5, "C25": -15.8, "C35": -0.6, "C46": 7.2}, "density_g_per_cm3": 3.07, "hydrostatic_bulk_modulus_GPa": 91.2, "bulk_modulus_bounds_GPa": [91.2, 91.7], "shear_modulus_bounds_GPa": [24.6, 38.7], "universal_anisotropy_index": 2.9, "bulk_over_shear_modulus": 2.89, "young_moduli_along_x_y_z_GPa": [116, 167, 98.1], "linear_compressibilities_along_x_y_z_per_TPa": [3.53, 3.19, 4.25], "longitudinal_sound_speed_km_per_s": 6.6, "transverse_sound_speed_km_per_s": 3.21, "mean_sound_speed_km_per_s": 3.6, "debye_temperature_K": 450, "minimum_lattice_thermal_conductivity_W_per_m_K": 1.3}, "measured": ["Measured: bulk modulus 84 GPa (monoclinic feldspar, single crystal, single-crystal XRD in diamond-anvil cell).", "Measured: density 3.08 g/cm³ (monocelsian)."], "ground_state": {"method": "r²SCAN", "program": "dft", "energy_above_hull_meV_per_atom": 9, "magnetic_order": "none"}, "notes_on_the_results": {"notes": ["The crystal is so anisotropic that its polycrystal's shear modulus, and what follows from that, is only a rough guide.", "The remaining notes are on the crystal's structure and ground state.", "The crystal lies 9 meV per atom above another structure of this formula, one from OQMD in space group P2_1/c."]}, "run_times": {"this_property": ["r²SCAN relaxation in a fixed cell for the elastic constants, 9 runs (52 atoms, 30 k-points): from 22 s (3 steps) to 70 s (5 steps) on 16 vCPUs (AMD EPYC), summing to 7.3 min."]}}